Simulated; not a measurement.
{"material": "amorphous Al₅₀Si₅₀ oxide", "family": "silicate glasses and oxynitrides", "design": {"base": "Si", "second": "Al", "second_percent": 50, "third": null, "third_percent": 0, "fourth": null, "fourth_percent": 0, "nitrogen": 0}, "nominal_atomic_percent": {"Al": 18.18, "O": 63.64, "Si": 18.18}, "method": "One cell of this glass, which learned potentials quenched from the melt and DFT then relaxed. One cell's values scatter about the glass's. Springs kept the hot anions from pairing. So fast a quench leaves more disorder than a real glass has, and the composition may really crystallise or unmix. VASP then calculated the cells in r²SCAN+rVV10 at one k-point, without spin. A cell counts as relaxed if no force is over 0.15 eV/Å. A learned potential proposes how the ions follow a strain or a field, and directions in which it slides are pinned. That can leave one cell's modulus a fifth too high. The moduli are Voigt's averages, an upper bound. Neighbours are counted within 1.32 times the cation's usual distance to its three nearest anions, and their means are over the cations. The mean bond length averages each kind of bond's median. The formation energy is from the elements' crystals and molecules, whose runs had their own cutoff and k-meshes, with no correction. The electrons' responses are plain r²SCAN's. The spectrum is of independent electrons on a finer mesh, with the empty bands raised by HSE06's shift. Tauc's line is fitted where α is 30,000 to 200,000 per cm, and no gap is given where it ends well below the cells' lowest transitions. The index is at 633 nm, from ε∞ in a finite field, with that spectrum's dispersion.", "check_against_measurements": {"summary": "Against measurements on dense films and bulk glasses of oxides and oxynitrides, this method's mean error, and its root-mean-square error in a change, were: density 1% low and 5% (45 cases); Young's modulus 18% low and 21% (29 cases); index 1% high and 3% (34 cases); dielectric constant κ 3% low and 37% (76 cases); Tauc gap 13% low and 23% (31 cases, and 1 with no value). Over amorphous materials of all sorts, they were 1% high and 2% for 50 bond lengths, and 1% high and 13% for 53 coordination numbers. No formation energy or thermal conductivity was compared.", "properties": {"density": {"bar": "met", "least_change_taken_as_resolved": "12%"}, "Young's modulus": {"bar": "missed, with an error in a change of 21% (23% among films), against a bar of 11% and 64% for predicting no change", "least_change_taken_as_resolved": "26%"}, "refractive index": {"bar": "missed, with an error in a change of 4.1% among films, against a bar of 3.5% and 19% for predicting no change", "least_change_taken_as_resolved": "7%"}, "dielectric constant κ": {"bar": "missed, with an error in a change of 37% (45% among films), against a bar of 15% and 90% for predicting no change", "least_change_taken_as_resolved": "45%"}, "Tauc gap": {"bar": "missed, with an error in a change of 23%, against a bar of 9% and 39% for predicting no change", "least_change_taken_as_resolved": "26%"}, "mean bond length": {"bar": "missed, with an error in a change of 2.7% among films, against a bar of 2% and 22% for predicting no change", "least_change_taken_as_resolved": "4%"}, "mean coordination number": {"bar": "missed, with an error in a change of 13% (15% among films), against a bar of 10% and 69% for predicting no change", "least_change_taken_as_resolved": "17%"}}}, "atoms_in_the_cell": {"Al": 18, "O": 63, "Si": 18}, "density_g_per_cm3": 2.605, "youngs_modulus_gpa": 97.138, "mean_coordination": 4.222, "mean_bond_length_angstrom": 1.72, "formation_energy_ev_per_atom": -3.037, "bulk_modulus_gpa": 68.466, "shear_modulus_gpa": 38.439, "failures": [], "structure_from_the_learned_potential": {"cubic_cell_side_angstrom": 10.866, "positions_angstrom": {"Al": [[0.081, 7.362, 10.7], [4.421, 4.924, 8.267], [3.971, 2.574, 2.912], [10.059, 2.214, 7.898], [4.985, 10.414, 9.779], [1.405, 10.127, 6.386], [9.735, 5.141, 9.695], [4.717, 6.164, 5.705], [1.359, 1.934, 0.999], [2.335, 7.38, 4.897], [8.077, 7.99, 9.444], [2.52, 0.621, 9.237], [6.457, 0.282, 5.939], [9.11, 7.074, 2.721], [10.469, 10.541, 9.921], [5.78, 1.943, 8.724], [2.216, 0.133, 3.417], [0.728, 8.376, 2.329]], "O": [[6.694, 0.374, 8.974], [2.59, 8.915, 5.889], [1.885, 3.207, 4.889], [4.282, 7.683, 4.804], [1.782, 10.712, 7.92], [7.105, 8.395, 10.793], [5.453, 0.036, 0.48], [8.712, 7.739, 5.89], [3.213, 2.138, 6.794], [5.147, 2.381, 1.732], [4.274, 6.598, 7.405], [9.471, 0.912, 8.887], [2.947, 5.687, 5.147], [2.565, 1.519, 2.364], [1.1, 0.948, 10.304], [5.137, 7.409, 1.277], [3.191, 5.677, 0.533], [7.931, 10.763, 6.801], [3.1, 10.085, 10.275], [10.318, 7.393, 1.466], [6.841, 9.404, 2.426], [5.136, 10.002, 6.036], [3.402, 4.216, 2.98], [10.749, 1.694, 1.877], [9.308, 5.752, 3.811], [8.886, 9.533, 9.078], [2.777, 7.722, 9.198], [4.685, 4.292, 6.531], [8.196, 4.477, 10.235], [7.439, 1.069, 1.786], [0.544, 8.983, 9.677], [10.736, 9.456, 6.045], [0.944, 5.131, 3.585], [0.367, 6.926, 5.419], [6.59, 2.362, 10.518], [0.634, 5.608, 10.329], [4.585, 2.356, 4.549], [6.824, 0.433, 4.285], [10.416, 4.467, 5.786], [5.81, 4.857, 0.549], [1.657, 8.089, 0.695], [1.912, 7.798, 3.348], [4.965, 6.379, 9.65], [9.139, 10.763, 3.174], [1.789, 3.439, 0.321], [9.984, 8.34, 3.67], [8.714, 2.754, 6.891], [5.028, 8.991, 8.784], [9.898, 10.333, 0.675], [5.788, 1.839, 6.863], [3.656, 10.139, 3.799], [6.434, 6.345, 5.691], [8.374, 5.473, 7.185], [2.899, 4.578, 9.043], [0.81, 10.212, 2.582], [9.474, 6.897, 9.735], [4.238, 1.146, 9.16], [10.173, 4.024, 8.386], [7.55, 6.962, 2.102], [7.193, 7.516, 8.033], [1.689, 0.61, 5.138], [0.616, 2.056, 7.01], [5.785, 3.854, 8.904]], "Si": [[2.121, 8.814, 10.192], [7.519, 10.803, 2.958], [2.351, 4.544, 4.101], [6.106, 1.397, 0.968], [10.112, 8.223, 5.284], [8.148, 10.789, 8.363], [4.326, 7.592, 8.704], [10.265, 0.183, 2.064], [1.81, 2.048, 5.982], [4.748, 6.095, 0.429], [10.642, 5.535, 4.61], [7.603, 6.825, 6.65], [6.66, 8.106, 1.441], [4.588, 2.696, 6.093], [2.15, 4.807, 10.465], [6.676, 4.015, 10.347], [4.087, 9.286, 5.088], [9.305, 4.238, 6.917]]}}, "structure_relaxed_by_dft": {"cubic_cell_side_angstrom": 10.841, "positions_angstrom": {"Al": [[0.075, 7.348, 10.668], [4.412, 4.922, 8.242], [3.962, 2.57, 2.893], [10.034, 2.202, 7.878], [4.971, 10.401, 9.755], [1.418, 10.103, 6.378], [9.718, 5.134, 9.671], [4.712, 6.132, 5.682], [1.351, 1.931, 1.006], [2.327, 7.355, 4.893], [8.045, 7.964, 9.43], [2.513, 0.632, 9.232], [6.445, 0.292, 5.937], [9.083, 7.048, 2.712], [10.439, 10.515, 9.909], [5.766, 1.95, 8.706], [2.226, 0.12, 3.403], [0.721, 8.345, 2.324]], "O": [[6.672, 0.378, 8.951], [2.597, 8.889, 5.874], [1.873, 3.188, 4.848], [4.289, 7.653, 4.787], [1.803, 10.689, 7.908], [7.083, 8.361, 10.785], [5.456, 0.023, 0.482], [8.688, 7.738, 5.877], [3.207, 2.145, 6.77], [5.138, 2.375, 1.713], [4.269, 6.585, 7.378], [9.453, 0.903, 8.873], [2.937, 5.663, 5.132], [2.563, 1.51, 2.352], [1.088, 0.939, 10.296], [5.101, 7.406, 1.288], [3.167, 5.674, 0.527], [7.92, 10.73, 6.787], [3.097, 10.069, 10.259], [10.287, 7.358, 1.458], [6.817, 9.394, 2.438], [5.131, 9.981, 6.029], [3.395, 4.21, 2.949], [10.722, 1.692, 1.894], [9.274, 5.736, 3.814], [8.852, 9.505, 9.076], [2.765, 7.712, 9.16], [4.685, 4.288, 6.507], [8.18, 4.477, 10.207], [7.441, 1.072, 1.784], [0.533, 8.966, 9.646], [10.723, 9.44, 6.036], [0.932, 5.116, 3.558], [0.373, 6.906, 5.411], [6.579, 2.36, 10.487], [0.634, 5.604, 10.282], [4.572, 2.348, 4.526], [6.806, 0.46, 4.284], [10.406, 4.454, 5.783], [5.79, 4.855, 0.553], [1.644, 8.079, 0.692], [1.908, 7.776, 3.344], [4.947, 6.372, 9.629], [9.123, 10.729, 3.193], [1.776, 3.429, 0.318], [9.974, 8.311, 3.655], [8.68, 2.748, 6.884], [5.023, 8.984, 8.763], [9.873, 10.3, 0.688], [5.78, 1.837, 6.847], [3.671, 10.109, 3.776], [6.43, 6.317, 5.671], [8.379, 5.481, 7.185], [2.89, 4.561, 9.01], [0.815, 10.182, 2.582], [9.444, 6.885, 9.71], [4.223, 1.161, 9.15], [10.154, 3.998, 8.378], [7.506, 6.945, 2.131], [7.157, 7.502, 8.017], [1.712, 0.592, 5.119], [0.601, 2.032, 6.97], [5.769, 3.856, 8.881]], "Si": [[2.113, 8.8, 10.162], [7.507, 10.788, 2.966], [2.343, 4.532, 4.072], [6.105, 1.39, 0.962], [10.096, 8.208, 5.275], [8.127, 10.76, 8.351], [4.319, 7.584, 8.674], [10.245, 0.176, 2.078], [1.806, 2.039, 5.954], [4.724, 6.09, 0.434], [10.616, 5.514, 4.601], [7.587, 6.815, 6.635], [6.627, 8.093, 1.459], [4.585, 2.696, 6.067], [2.138, 4.795, 10.431], [6.66, 4.015, 10.326], [4.096, 9.256, 5.069], [9.285, 4.229, 6.905]]}}, "run_times": ["melt and quench on the learned potential PET-MAD-S 1.6, 6 runs (99 atoms): 3,460 to 7,322 s each on 4 vCPUs (AMD EPYC, Intel Xeon).", "r²SCAN+rVV10 relaxation in VASP, 6 runs (99 atoms): 212 to 810 s each on 16 vCPUs (AMD EPYC, Intel Xeon).", "r²SCAN response to a field in VASP, 4 runs (99 atoms): 563 to 975 s each on 16 vCPUs (AMD EPYC, Intel Xeon).", "r²SCAN+rVV10 force constants in VASP, 4 runs (99 atoms): 363 to 552 s each on 16 vCPUs (AMD EPYC, Intel Xeon).", "r²SCAN+rVV10 elastic constants in VASP, 6 runs (99 atoms): 612 to 950 s each on 16 vCPUs (AMD EPYC, Intel Xeon).", "HSE06 levels in VASP, 4 runs (99 atoms): 80 to 132 s each on 16 vCPUs (AMD EPYC, Intel Xeon).", "r²SCAN optical spectrum in VASP, 4 runs (99 atoms): 340 to 632 s each on 16 vCPUs (AMD EPYC, Intel Xeon)."]}